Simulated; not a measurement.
{"formula": "Ag2ZnSiS4", "space_group": "Pc", "property": "point defect", "of": {"defect": "P on Si's site"}, "method": {"name": "r²SCAN supercell at one k-point, searched from several starting structures in PBEsol, corrected for its size, and set against HSE06's band edges", "program": "VASP 6.6.1, with our DFT code for the band edges and the permittivity, and pydefect 0.10.1 for the correction", "known_error": "Twenty donors' levels were 0.15 eV from measured ones on average, but the seven deeper than 0.1 eV were 0.4 off and the worst 1.4; formation energies were 0.5 eV off for Schottky and Frenkel pairs, nearly all in halides, and a like calculation of neutral oxygen vacancies was 0.8 eV off."}, "notes": ["Charges from +1 to −1 were calculated, in a supercell of 64 atoms whose images lie 12.1 Å apart. There, at one mean-value k-point, away from Γ, VASP relaxed eight defect structures with PBEsol, and then, with r²SCAN, the best at each charge that the defect held. A relaxation stops, often at its first step in the second functional, once it is predicted to gain under 4 meV more in the first or 8 meV in the second, and that gain is counted. One that runs out of steps may have up to 50 meV left. The size correction (after Kumagai and Oba) uses a static permittivity of 8.5 to 8.7 by axis.", "The remaining notes are on the crystal's structure and ground state.", "r²SCAN puts Cu's and Ag's filled d levels too high, so such a compound's gap is typically 0.6 to 1.1 eV too narrow, and can close."], "caution": "Some of these results are doubtful; see the notes after them.", "values": {"host_band_gap_eV": 2.95, "stable_charges": [1, -1], "further_charges_may_be_stable": true, "transition_levels": [{"charges": "+1/-1", "above_valence_band_eV": 2.16, "below_conduction_band_eV": 0.79}], "formation_energy_with_fermi_level_at_valence_band_top_eV": {"+1": -0.61, "0": 1.57, "-1": 3.72}, "formation_energy_with_fermi_level_in_mid_gap_eV": 0.87, "growth_for_these_energies": {"favours_the_defect": "most", "chemical_potentials_from_elements_at_0_K_eV": {"P": -0.04, "Si": -1.4}, "in_equilibrium_with": ["solid ZnS from the Materials Project", "solid Ag₂PS₃ from the Materials Project"]}, "capture_of_a_carrier": {"charge_before": -1, "captures": "hole", "zero_phonon_line_eV": 2.14, "relaxation_energy_eV": 0.6, "mean_phonon_energy_meV": 30, "huang_rhys_factor": 19.9, "classical_barrier_to_nonradiative_capture_eV": 1.0, "emission_peak_if_radiative_eV": 1.55, "emission_width_at_300_K_eV": 0.44}}, "structure": {"cell": {"a": 6.427, "b": 6.553, "c": 10.163, "beta": 128.8}, "sites": [["Ag", "2a", 0, 0.1536, 0], ["Ag", "2a", 0.234, 0.3205, 0.7475], ["Zn", "2a", 0.7418, 0.3142, 0.242], ["Si", "2a", 0.4979, 0.184, 0.4951], ["S", "2a", 0.1529, 0.1994, 0.4816], ["S", "2a", 0.4096, 0.3156, 0.2733], ["S", "2a", 0.6124, 0.1265, 0.0075], ["S", "2a", 0.8166, 0.3406, 0.7188]], "relaxed_in": "r²SCAN", "starting_structure": "a calculated one from the Materials Project"}, "ground_state": {"method": "r²SCAN", "program": "our DFT code", "energy_above_hull_meV_per_atom": 0, "magnetic_order": "none"}, "notes_on_the_results": {"notes": ["Aligned by the mean electrostatic potential, HSE06's valence-band top lies 0.52 eV below r²SCAN's, and its conduction-band bottom 0.20 eV above r²SCAN's, whose gap is 2.24 eV with the supercell's settings. Unless it is said below, a deep level stays put while those edges move, so its depth changes by that edge's shift.", "The level (+1/−1) takes more than one electron at once, but there the charge 0 lies 0.02 eV higher, so near that a negative U isn't shown.", "At a charge of +1, it has 4 S at 2.07 Å, where Si had 4 S at 2.14 Å. At a charge of −1, it has 4 S at 2.21 to 2.52 Å, where Si had 4 S at 2.14 Å, and lies 0.3 Å off the site.", "At a charge of −1 the defect can capture a hole from the valence-band top, which frees 2.14 eV. The atoms then move, by 5.7 amu^½ Å in mass-weighted distance, and give 0.60 eV to phonons, so the emission peaks at 1.55 eV. Of that relaxation, 0.09 eV is the correction for the cell's size, mostly for the ions' polarisation beyond it. The motion and its forces are only those within the cell. By the forces that set off that motion, the phonons' mean energy is 30 meV, and so the Huang–Rhys factor is 20. That makes the band 0.32 eV wide at half its height in the cold, and 0.44 eV at 300 K. The two states' parabolas cross 1.00 eV up, which is the classical barrier to capture without light. Any error in HSE06's gap passes into these energies. This capture is at the level (0/−1), 2.14 eV above the valence-band top and 0.81 eV below the conduction-band bottom. That isn't among the levels above, since the state at a charge of 0 misses being stable by 0.02 eV where it comes nearest. In that state, with one unpaired electron and 72% of the atoms' spin on one P and two S, it has 4 S at 2.14 to 2.25 Å, where Si had 4 S at 2.14 Å. Stiff modes rule the phonons' mean energy, so the Huang–Rhys factor is a lower bound. In our tests in GaN, this method's emission peaks were 0.15 to 0.9 eV too low.", "These further numbers aren't settled. At a charge of 0 the search for a trapped electron found one that is bound by 0.96 eV, but only 22% of it lies on its leading atom. The distortion that traps the electron costs 0.82 eV, so that its light would peak at 1.18 eV.", "With the Fermi level less than 0.61 eV above the valence-band top its energy is below zero, so it would form until it had pushed the Fermi level back.", "Only the nearest neighbours are listed, so longer bonds may be left out. HSE06 often makes so wide a gap too narrow, by a few tenths of an eV or, in the widest, by over 2 eV, so levels may lie further from one edge or both than is given, and one just inside the true gap may be missed. The edges' error also passes into the formation energies of charged states, and of those with a shallow or localised carrier."]}, "run_times": {"this_property": ["Our DFT code, r²SCAN single point (16 atoms, 36 k-points): 14 s on 4 vCPUs (AMD EPYC).", "Our DFT code, HSE06 single point with band energies (16 atoms, 36 k-points, bands at 1 k-point): 2.1 min on 16 vCPUs (AMD EPYC).", "Our DFT code, r²SCAN single point with band energies (16 atoms, 60 k-points, bands at 4 k-points): 22 s on 4 vCPUs (AMD EPYC).", "Our DFT code, r²SCAN DFPT Γ-point phonons, permittivity and Born charges with their ground state (16 atoms, 48 k-points, further k-points of its own for the field's response): 1.8 min on 16 vCPUs (AMD EPYC).", "pydefect, finite-size charge corrections, 13 runs: 2 to 3 s each on 4 vCPUs, summing to 31 s.", "Its runs, timed or not, include those on the perfect crystal, and any on an element, but not those behind its hull of competing phases."]}}